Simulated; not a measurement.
{"formula": "Ta2AlC", "space_group": "P6_3/mmc", "property": "the phonon spectrum, its stability, and the vibrational entropy and zero-point energy", "method": {"name": "harmonic phonons, starting from the crystal as relaxed in r²SCAN", "program": "dft", "settings": {"functional": "r2SCAN"}, "run_in": "r²SCAN", "by_quantity": ["standard entropy: r²SCAN, harmonic, at 298 K", "heat capacity: r²SCAN, harmonic, at constant volume, at 298 K", "highest phonon at Γ without LO–TO splitting: r²SCAN, harmonic"], "in_general": "Force constants come from frozen waves, after relaxing the crystal again if the functional is another, and the LO–TO splitting from Born charges. Anharmonicity is left out, so a structure that heat keeps stable can have imaginary modes. Soft modes depend strongly on the cell, and therefore on the functional. Nine in ten simple crystals' entropies lie within 6% of measured ones (76 tests; CRC Handbook; Robie and Hemingway, 1995). The DFT code gives the forces and Born charges. Our own scripts find the force constants and frequencies at the calculated wavevectors. phonopy interpolates between them, and the scripts sum over its modes."}, "notes": ["Harmonic phonons with r²SCAN, by frozen waves at 8 distinct wavevectors, interpolated by phonopy from a superlattice that is at least 12 Å across. The electrons are smeared by 0.15 eV, which weakens any anomaly that comes from the Fermi surface.", "Dispersion: every mode's frequency in cm⁻¹ along three lines from Γ, in the reciprocal axes of the conventional cell, up to the wave that doubles the primitive cell. A point with * is interpolated."], "values": {"has_no_imaginary_phonon_by_r²SCAN": true, "lowest_optical_phonon_at_Γ_(negative_if_imaginary)_by_r²SCAN_in_cm⁻¹": 66, "highest_phonon_at_Γ_without_the_LO_shift_by_r²SCAN_in_cm⁻¹": 666, "lowest_phonon_among_the_waves_that_double_the_cell_(negative_if_imaginary)_by_r²SCAN_in_cm⁻¹": 43, "most_imaginary_phonon_(negative_or_0_if_there_is_none)_by_r²SCAN_in_cm⁻¹": 0, "top_of_the_phonon_spectrum_by_r²SCAN_in_cm⁻¹": 689, "mean_phonon_frequency_by_r²SCAN_in_cm⁻¹": 306, "ratio_of_the_lowest_phonon_gap's_upper_edge_to_its_lower_(1_if_there_is_no_gap)_by_r²SCAN": 1.2, "zero-point_energy_by_r²SCAN_in_meV_per_atom": 57.0, "vibrational_entropy_at_298_K_by_r²SCAN_in_J/(K·mol_of_atoms)": 23.7, "harmonic_heat_capacity_at_298_K_by_r²SCAN_in_J/(K·mol_of_atoms)": 20.2}, "structure": {"cell": {"a": 3.075, "c": 13.932}, "sites": [["Ta", "4f", "1/3", "2/3", 0.5904], ["Al", "2c", "1/3", "2/3", 0.25], ["C", "2a", 0, 0, 0]], "relaxed_in": "r²SCAN", "starting_structure": "a calculated one from the Materials Project"}, "notes_on_the_results": {"notes": ["Stability: no mode is imaginary at the wavevectors that were calculated, and the interpolation finds none between them, though it can miss a weak instability to a uniform strain.", "At Γ the optical modes are at 66 (×2), 97, 114 (×2), 131 (×2), 172, 192 (×2), 193 (×2), 200, 345, 357, 634, 636, 666 (×2) and 666 (×2) cm⁻¹. The whole spectrum's top is 689 cm⁻¹.", "On the zone's boundary, where a wave doubles the cell, the lowest mode at each point is 43 cm⁻¹ at A, 137 cm⁻¹ at M and 138 cm⁻¹ at L. The softest has 92% of its kinetic energy on Ta, and moves the atoms mostly perpendicular to c.", "Branches, with each element's share of their kinetic energy: 16 from 0 to 287 cm⁻¹ (74% Ta, 25% Al); 2 from 345 to 357 cm⁻¹ (96% Al); 2 from 620 to 636 cm⁻¹ (98% C); 4 from 648 to 689 cm⁻¹ (99% C). The widest gap between them spans 263 cm⁻¹. The lowest gap runs from 287 to 345 cm⁻¹, and the frequency of its upper edge is 1.20 times that of its lower edge.", "The mean frequency is 306 cm⁻¹. By element it is 158 for Ta, 264 for Al and 647 for C. At 298 K the root-mean-square displacement along one axis, averaged over all directions, is 0.049 Å for Ta, 0.077 Å for Al and 0.058 Å for C.", "The zero-point energy is 57.0 meV per atom, and the vibrational free energy, with it, is 22 meV per atom at 298 K, −78 at 600 K and −267 at 1000 K. At 298 K the entropy is 23.7 and the heat capacity at constant volume 20.2 J/(K·mol of atoms), which is 81% of 3R. These leave out anharmonicity, thermal expansion and the electrons' part.", "Along (ζ, 0, 0), ζ = 0: 0 (×3), 66 (×2), 97, 114 (×2), 131 (×2), 172, 192 (×2), 193 (×2), 200, 345, 357, 634, 636, 666 (×2), 666 (×2); ζ = 1/8*: 49, 57, 78, 80, 83, 84, 118, 131, 133, 133, 182, 189, 192, 194, 214, 218, 348, 356, 634, 635, 655, 656, 664, 664; ζ = 1/4: 91, 92, 103, 108, 127, 128, 139, 140, 148, 156, 179, 193, 195, 195, 251, 254, 352, 355, 627, 628, 650, 653, 666, 666; ζ = 3/8*: 117, 123, 134, 138, 138, 146, 152, 158, 175, 176, 195, 197, 200, 205, 277, 280, 354, 354, 625, 626, 663, 663, 675, 676; ζ = 1/2: 137 (×2), 141, 141, 145, 150, 155, 161, 183, 188, 197, 197, 213, 218, 286, 287, 353, 355, 620, 622, 677, 677, 681, 682.", "Along (ζ, ζ, 0), ζ = 0: as above; ζ = 1/6*: 94, 107, 112, 124, 134, 134, 149, 150, 152, 162, 171, 196, 202, 209, 257, 258, 353, 355, 633, 633, 656, 658, 659, 660; ζ = 1/4: 117, 138, 145, 147, 152, 154, 160, 175, 175, 181, 192, 204, 226, 232, 269, 271, 353, 354, 632, 632, 669, 669, 684, 685; ζ = 1/3*: 126 (×2), 153 (×2), 167, 175, 177 (×2), 180 (×2), 196, 206, 252, 253, 259 (×2), 353 (×2), 636 (×2), 685 (×2), 685 (×2); ζ = 1/2: 137 (×2), 141, 141, 145, 150, 155, 161, 183, 188, 197, 197, 213, 218, 286, 287, 353, 355, 620, 622, 677, 677, 681, 682.", "Along (0, 0, ζ), ζ = 0: as above; ζ = 1/8*: 11 (×2), 16, 64 (×2), 94, 115 (×2), 131 (×2), 174, 192 (×2), 193 (×2), 199, 346, 357, 635, 636, 666 (×2), 666 (×2); ζ = 1/4*: 22 (×2), 33, 59 (×2), 87, 117 (×2), 129 (×2), 178, 192 (×2), 193 (×2), 197, 348, 356, 635, 636, 665 (×2), 666 (×2); ζ = 3/8*: 33 (×2), 48, 51 (×2), 76, 121 (×2), 127 (×2), 184, 192 (×2), 193 (×2), 194, 350, 355, 635, 635, 665 (×2), 666 (×2); ζ = 1/2: 43 (×4), 63 (×2), 124 (×4), 189 (×2), 192 (×4), 353 (×2), 635 (×2), 665 (×4)."]}, "run_times": {"this_calculation": ["r²SCAN single point (8 atoms, 1,024 k-points): 7 s on 4 vCPUs (AMD EPYC).", "r²SCAN single point, 32 runs: from 15 s (8 atoms, 1,024 k-points) to 2.4 min (32 atoms, 256 k-points) on 16 vCPUs, summing to 34 min.", "phonopy, phonon spectrum and thermal properties from given force constants (8 atoms): 1 s on 4 vCPUs (Intel Xeon).", "phonopy, phonon dispersion from given force constants (8 atoms): 1 s on 4 vCPUs (Intel Xeon).", "Together these used 9.0 vCPU-hours."]}}